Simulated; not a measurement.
{"formula": "RhSi", "space_group": "P2_1/c", "property": "electron–phonon coupling and superconductivity", "method": {"name": "An attempt at harmonic phonons and their coupling to the electrons by linear response in r²SCAN, without spin–orbit coupling, and then at the isotropic Eliashberg equations, with an assumed μ* of 0.13, the conventional value (arXiv:cond-mat/9604124), which we take at the phonons' root mean square energy", "program": "dft"}, "notes": ["The DFT code relaxed the crystal again in r²SCAN, where its volume is the same. Linear response gave its harmonic phonons and their coupling to the electrons, on a mesh that stands for a supercell 11 Å wide. The electrons' smearing of 0.4 eV, with which the phonons were calculated, can hide a weak charge-density wave. For the sums over the Fermi surface, the phonons and their coupling were interpolated onto a much denser mesh.", "The remaining notes are on the crystal's structure and ground state.", "A real form can lie above another if it is made at high pressure or temperature. DFT can also misrank two forms, as r²SCAN puts rutile above anatase, and hcp Co above bcc."], "caution": "Some of these results are doubtful; see the notes after them.", "structure": {"cell": {"a": 4.563, "b": 4.567, "c": 5.584, "beta": 114.92}, "sites": [["Rh", "4e", 0.2, 0.1432, 0.3802], ["Si", "4e", 0.2851, 0.646, 0.5555]], "relaxed_in": "r²SCAN", "starting_structure": "a measured one from the Crystallography Open Database"}, "values": {"electron_phonon_coupling_lambda": null, "superconducting_temperature_K": null}, "ground_state": {"method": "r²SCAN", "program": "dft", "energy_above_hull_meV_per_atom": 24, "magnetic_order": "none"}, "notes_on_the_results": {"notes": ["No value is given. It is a semimetal or a poor metal, with a plasma energy of 1.4 eV in r²SCAN, whose few carriers depend too much on the functional and the mesh.", "The run's numbers follow all the same. They may be far off.", "Coupling: λ = 0.08, with 0.07 states per eV per atom at r²SCAN's Fermi level. The phonons that couple have a logarithmic mean of 24.5 meV and a root mean square of 31.6 meV, so λ⟨ω²⟩ = 82 meV². That product goes inversely as the mass of the atoms that move, so it weighs light atoms most, and compares the strength of scattering only between crystals of like masses. The highest phonon is 57.5 meV.", "Phonons under 23.2 meV give half of λ. By wavevector, the 9% of the zone that couples most strongly gives half. The three lowest of the 24 branches give 19%. By the atoms that move, Rh gives 0.05 and Si gives 0.03.", "Transition: the isotropic Eliashberg equations give none down to 0.1 K with an assumed repulsion of μ* = 0.13, or even 0.10.", "The coupling makes the electrons 1 + λ = 1.08 times as heavy, and with that their heat capacity over the temperature is γ = 0.34 mJ/(mol K²) per formula unit. The bands alone give a plasma energy of E = 1.4 eV and a Fermi speed of v = 0.38 × 10⁶ m/s, in the mean over directions. With no isotropic transition, no gap, penetration depth or coherence length is given.", "With an eighth of the points on the mesh for the Fermi surface, λ comes out within 1%. The full mesh's density of states is within 3% of the converged one. The phonons' own mesh wasn't refined. At q = (0, 0.5, 0), q = (0, 0.5, 0.5), q = (0.5, 0, 0), q = (0.5, 0, −0.5), q = (0.5, 0.5, 0) and q = (0.5, 0.5, −0.5) in the reciprocal axes of the cell that is given, where a distortion would double the primitive cell, the phonons are merely interpolated, so an instability there could be missed.", "The remaining notes are on the crystal's structure and ground state.", "The crystal lies 24 meV per atom above another structure of this formula, one from the Materials Project in space group Pnma."], "on_the_method": {"known_error": "In our tests on 39 superconductors it gave 0.3 to 5.5 times the measured transition temperature, and typically 1.3 times, on 20 its λ was typically 1.5 times the value inferred from experiment, and a few metals that hardly superconduct, or don't, got transitions of up to 12 K. Those runs had passed the checks that this one failed."}}, "run_times": {"this_property": ["r²SCAN single point (8 atoms, 100 k-points): 7 s on 4 vCPUs (Intel Xeon).", "r²SCAN single point (8 atoms, 864 k-points): 8 s on 16 vCPUs (Intel Xeon).", "r²SCAN relaxation (8 atoms, 350 k-points, 2 steps): 5 s on 16 vCPUs (AMD EPYC).", "r²SCAN DFPT electron–phonon coupling with its ground state, Boltzmann resistivity and Eliashberg equations (8 atoms, 486 k-points, 18-point q-mesh, 9,216-point fine k- and q-mesh): 33 min on 60 vCPUs (Intel Xeon).", "Together these used 33 vCPU-hours."]}}